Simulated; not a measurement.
{"formula": "KAg2SbS4", "space_group": "I-42m", "property": "Raman spectrum", "method": {"name": "harmonic modes at Γ, from force constants by displacements in r²SCAN+rVV10, and Born charges and Raman tensors by perturbation theory in r²SCAN, with Placzek's formula for a powder's areas at 532 nm and 300 K, off resonance", "program": "The DFT code, with our own scripts for the modes, their symmetries and their areas", "known_error": "In our tests on 40 insulators, half of 110 measured Raman lines were met within 1.4%, and nine in ten within 7%; the line of largest area was the one that is measured strongest in 8 of 10 crystals (whose spectra we took from memory), and no efficiency was set against a measured one."}, "notes": ["Strongest means of largest area. Widths aren't calculated, and a narrow line may stand taller.", "A mode whose frequency is imaginary or zero has no Raman strength.", "Only a few kinds of bond are examined in naming a mode's motion, so it may also stretch others.", "A negative frequency is an imaginary one.", "Stability away from Γ wasn't calculated.", "The values leave out spin–orbit coupling.", "The remaining notes are on the crystal's structure and ground state.", "r²SCAN+rVV10 puts Cu's and Ag's filled d levels too high, so such a compound's gap is typically 0.6 to 1.1 eV too narrow, and can close."], "caution": "Some of these results are doubtful; see the notes after them.", "values": {"lines_allowed_by_symmetry": 14, "strongest_line_cm-1": 353, "strongest_line_percent_of_area": 59, "strongest_line_efficiency_1e-9_per_cm_per_sr": 12000, "total_efficiency_1e-9_per_cm_per_sr": 20000, "lines": [{"frequency_cm-1": -11, "symmetry": "B1", "area_percent_of_strongest": null, "kinetic_energy_and_motion": "Ag 100%"}, {"frequency_cm-1": 39, "symmetry": "E", "area_percent_of_strongest": null, "kinetic_energy_and_motion": "S 41%, Ag 31%, K 22%"}, {"frequency_cm-1": 57, "symmetry": "B2", "area_percent_of_strongest": 2, "kinetic_energy_and_motion": "Ag 56%, S 22%"}, {"frequency_cm-1": 75, "symmetry": "E", "area_percent_of_strongest": 1, "kinetic_energy_and_motion": "Ag 73%"}, {"frequency_cm-1": 109, "symmetry": "B2", "area_percent_of_strongest": "<1", "kinetic_energy_and_motion": "K 67%, Sb 23%"}, {"frequency_cm-1": 118, "symmetry": "E", "area_percent_of_strongest": 1, "kinetic_energy_and_motion": "Ag 33%, K 31%, Sb 28%"}, {"frequency_cm-1": 150, "symmetry": "A1", "area_percent_of_strongest": 8, "kinetic_energy_and_motion": "S 100%"}, {"frequency_cm-1": 150, "symmetry": "E", "area_percent_of_strongest": 2, "kinetic_energy_and_motion": "S 53%, K 36%"}, {"frequency_cm-1": 169, "symmetry": "B2", "area_percent_of_strongest": 2, "kinetic_energy_and_motion": "S 65%, Sb 22%"}, {"frequency_cm-1": 212, "symmetry": "B1", "area_percent_of_strongest": 20, "kinetic_energy_and_motion": "S 100%"}, {"frequency_cm-1": 223, "symmetry": "E", "area_percent_of_strongest": 26, "kinetic_energy_and_motion": "S 82%"}, {"frequency_cm-1": 353, "symmetry": "A1", "area_percent_of_strongest": 100, "kinetic_energy_and_motion": "S 100%; stretches Sb–S"}, {"frequency_cm-1": 364, "symmetry": "B2", "area_percent_of_strongest": 1, "kinetic_energy_and_motion": "S 79%, Sb 21%; stretches Sb–S"}, {"frequency_cm-1": 379, "symmetry": "E", "area_percent_of_strongest": 6, "kinetic_energy_and_motion": "S 79%, Sb 21%; stretches Sb–S"}], "optical_modes_by_where_symmetry_allows_them": {"Raman": "2A1 + 2B1", "Raman and infrared": "4B2 + 6E", "neither Raman nor infrared": "A2"}, "mean_electronic_permittivity": 6.06}, "structure": {"cell": {"a": 6.865, "c": 8.349}, "sites": [["K", "2a", 0, 0, 0], ["Ag", "4d", 0, 0.5, 0.25], ["Sb", "2b", 0, 0, 0.5], ["S", "8i", 0.1996, 0.1996, 0.3409]], "relaxed_in": "r²SCAN+rVV10", "starting_structure": "a measured one from the Crystallography Open Database"}, "ground_state": {"method": "r²SCAN+rVV10", "program": "dft", "energy_above_hull_meV_per_atom": 8, "magnetic_order": "none"}, "notes_on_the_results": {"notes": ["Its lines under 50 cm⁻¹ aren't counted among the strongest, in the shares or in the efficiencies. They lie close to the laser's own line, and their areas go nearly as the inverse square of an unsure frequency. As calculated, and in percent of the strongest line above 50 cm⁻¹, the area is 1 at 39 cm⁻¹.", "In the vibration at 353 cm⁻¹, with the largest move of an atom taken as 0.1 Å, the first-order changes of length include +0.10 Å for Sb–S (2.35 Å long), −0.03 Å for Ag–S (2.59 Å long) and −0.05 to 0.00 Å for K–S (3.20 to 3.44 Å long, and changing most at 3.20).", "With a least direct gap of only 1.34 eV in r²SCAN+rVV10, the Raman strengths are rough, and in our test a gap of 1.2 eV gave ZnO the wrong strongest line. They grow fast as a gap narrows, so any error in the gap shows in them, and a laser of 2.33 eV that is near the real gap, or above it, gives other strengths, by resonance.", "The lowest frequency is too near zero to tell whether the crystal would distort, since for such a vibration a real one under 20 cm⁻¹ can't be told from an imaginary one.", "Polar modes are given at their transverse frequencies, with only the Raman area that is scattered within about 15 cm⁻¹ of those. Their longitudinal and oblique waves scatter at other frequencies, up to 392 cm⁻¹, and are left out of the lines, the total and the shares."]}, "run_times": {"this_property": ["r²SCAN+rVV10 finite-difference Γ-point phonons with their ground state (8 atoms, 5×5×5 k-mesh): 3.0 min on 4 vCPUs (Intel Xeon Platinum 8259CL).", "r²SCAN DFPT permittivity and Born charges with their ground state (8 atoms, 5×5×5 k-mesh, further k-points of its own for the field's response): 24 s on 16 vCPUs (AMD EPYC).", "r²SCAN DFPT Raman tensors and χ⁽²⁾ with their ground state (8 atoms, 4×4×4 k-mesh, 6×6×6 k-mesh for the density and further k-points of its own for the field's response): 2.1 min on 16 vCPUs (AMD EPYC).", "Together these used 52 vCPU-minutes."]}}